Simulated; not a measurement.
{"formula": "FeNi12Sn3", "space_group": "P4/mmm", "property": "magnetic moments under pressure", "method": {"name": "r²SCAN, from cells of slightly less and more volume with the shape and atoms relaxed, at 0 K", "program": "dft", "known_error": "In our tests of r²SCAN on three strongly magnetic metals, the net moment's fall with pressure was within 12% of the measured one in two of them, but three times too small in YFe₂, and in 29 crystals whose d ln m/d ln V was 1 or more, another meta-GGA found no magnetic order in half, and typically differed by a factor of two in the rest."}, "notes": ["The values leave out spin–orbit coupling.", "The remaining notes are on the crystal's structure and ground state.", "r²SCAN puts the magnetic metals Cr, Fe and Co too low in energy beside many of their compounds, so one that has been made can seem unstable, most of all where that element is among its competing phases.", "r²SCAN can give a metal moments that are too large, or that the real one lacks, and can choose the wrong order."], "caution": "The crystal's structure or ground state is in some doubt; see the notes after the results.", "values": {"log_moment_slope_with_log_volume": 0.61, "hydrostatic_bulk_modulus_GPa": 190}, "structure": {"cell": {"a": 3.659, "c": 14.51}, "sites": [["Fe", "1a", 0, 0, 0], ["Ni", "1c", 0.5, 0.5, 0], ["Ni", "1d", 0.5, 0.5, 0.5], ["Ni", "2h", 0.5, 0.5, 0.2442], ["Ni", "4i", 0, 0.5, 0.1133], ["Ni", "4i", 0, 0.5, 0.3717], ["Sn", "1b", 0, 0, 0.5], ["Sn", "2g", 0, 0, 0.2435]], "relaxed_in": "r²SCAN", "starting_structure": "a calculated one from the Alexandria database"}, "ground_state": {"method": "r²SCAN", "program": "dft", "energy_above_hull_meV_per_atom": 17, "magnetic_order": "ferromagnetic", "kind_of_order_is_decided_in_this_method": false}, "notes_on_the_results": {"notes": ["With 2% less and more volume (steps of 0.02 in ln V), and the shape and atoms relaxed, in the same magnetic order, the pressure changes by +3.99 and −3.62 GPa, which is a bulk modulus of 190 GPa. Each 1% of volume changes a by 0.33% and c by 0.33%.", "The integral of the spin density's size, which is 0.48 μB per atom, changes by −1.21% when squeezed and by +1.23% when stretched, so d ln m/d ln V is 0.61. The net moment changes by −0.035 and +0.030 μB per formula unit.", "The remaining notes are on the crystal's structure and ground state.", "The magnetic order is undecided, since the lowest states are too close to rank with confidence."]}, "run_times": {"this_property": ["r²SCAN relaxation in a fixed cell, 5 runs (16 atoms, 484 k-points, spin-polarised): from 37 s (1 step) to 1.9 min (3 steps) on 16 vCPUs (Intel Xeon), summing to 5.7 min."]}}